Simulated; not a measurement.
{"formula": "Mg6NiBi2", "space_group": "P-62m", "property": "relaxed structure and formation energy", "method": {"name": "r²SCAN", "program": "our DFT code", "known_error": "On compounds other than oxides and halides in our tests, it missed measured formation enthalpies by 0.06 eV per atom and volumes by 1.6% on average. Its competing phases and elements may have used any of our builds. Put on one zero, their energies agreed within 0.13 meV per atom in nine of ten, but about one magnetic run in fifty ended in another state."}, "notes": ["A learned potential took the relaxation's first steps, and DFT finished it. No distortion of lower symmetry was looked for, except any that an order of spins or orbitals brings, so the crystal may be unstable against one.", "The values with spin–orbit coupling rest on a further run, with no atom moved. All the others leave it out. In our tests on six compounds, our DFT code and VASP differed by 0.01 eV per atom on average in the coupling's effect on the formation energy.", "The hull is built from a list of measured and predicted phases of these elements, in the same method. Most of those were relaxed by a learned potential and then loosely by DFT, which in a few left the potential's cell as it was.", "In our tests the cohesive energies of 22 transition metals missed by 0.4 eV per atom on average, and a compound carries its elements' errors in proportion.", "Without spin–orbit coupling, which lowers free atoms of Tl, Pb, Bi and Po, the cohesive energy is too high.", "The states at the Fermi level are averaged over about 0.1 eV.", "A label such as Mg1 counts that element's sites, in the structure's order.", "The formation energy is relative to hcp Mg, ferromagnetic fcc Ni and rhombohedral Bi.", "Our list of phases has no other structure of this formula, so none was compared."], "structure": {"cell": {"a": 7.883, "c": 3.751}, "sites": [["Mg", "3f", 0.3472, 0, 0], ["Mg", "3g", 0.7726, 0, 0.5], ["Ni", "1a", 0, 0, 0], ["Bi", "2d", "1/3", "2/3", 0.5]], "relaxed_in": "r²SCAN", "before_relaxation": {"source": "a calculated one from the Alexandria database", "space_group": "P-62m", "cell": {"a": 7.828, "c": 3.899}, "sites": [["Mg", "3f", 0.3508, 0, 0], ["Mg", "3g", 0.7715, 0, 0.5], ["Ni", "1a", 0, 0, 0], ["Bi", "2d", "1/3", "2/3", 0.5]]}}, "values": {"formation_energy_eV_per_atom": -0.191, "energy_above_hull_meV_per_atom": 30, "cohesive_energy_eV_per_atom": 2.36, "band_gap_eV": 0.0, "states_at_fermi_level_per_eV_per_atom": 0.13, "unenhanced_sommerfeld_coefficient_mJ_per_K2_per_mol_of_atoms": 0.29, "density_g_per_cm3": 5.12, "volume_Å3_per_atom": 22.43, "magnetic_order": "none", "formation_energy_with_spin_orbit_eV_per_atom": -0.175, "band_gap_with_spin_orbit_eV": 0.0, "states_at_fermi_level_with_spin_orbit_per_eV_per_atom": 0.15, "dimensions_of_bonding": 3, "is_polar": false, "nearest_neighbours_Å": {"Mg–Ni": 2.59, "Mg–Bi": 3.13}, "neighbours": {"Mg1": "1 Ni at 2.74 Å, 4 Mg at 3.05 Å and 4 Bi at 3.19 Å", "Mg2": "2 Ni at 2.59 Å (93° apart), 6 Mg (4 at 3.05 and 2 at 3.11 Å) and 2 Bi at 3.13 Å", "Ni": "9 Mg (6 at 2.59 and 3 at 2.74 Å) [tricapped trigonal prism]", "Bi": "9 Mg (3 at 3.13 and 6 at 3.19 Å)"}, "shortest_distances_of_other_pairs_Å": {"Ni–Ni": 3.75, "Bi–Bi": 3.75}, "lowest_mixture_of_other_formulas": [{"formula": "Mg3Bi2", "space_group": "Ia-3", "share_of_atoms": 0.556, "formation_energy_eV_per_atom": -0.324, "structure_is_from": "the Materials Project"}, {"formula": "Mg2Ni", "space_group": "P6_222", "share_of_atoms": 0.333, "formation_energy_eV_per_atom": -0.123, "structure_is_from": "the Materials Project"}, {"formula": "Mg", "share_of_atoms": 0.111}], "energy_above_that_mixture_meV_per_atom": 30}, "notes_on_the_results": {"notes": ["The relaxed crystal is itself among the listed phases, one from Alexandria.", "No moments survive from a start with parallel spins."]}, "run_times": {"relaxation_and_ground_state": ["The learned potential PET-OMat, first guess at the structure, which DFT may not use (9 atoms): 9 s on 4 vCPUs (AMD EPYC).", "Our DFT code, r²SCAN single point, 4 runs (9 atoms): from 10 s (250 k-points, light settings) to 18 s (250 k-points, spin-polarised, light settings) on 4 vCPUs (AMD EPYC), summing to 57 s.", "Our DFT code, r²SCAN relaxation (9 atoms, 250 k-points, 5 steps): 25 s on 4 vCPUs (AMD EPYC).", "Our DFT code, r²SCAN relaxation (9 atoms, 637 k-points, 4 steps): 14 s on 16 vCPUs (AMD EPYC).", "Our DFT code, r²SCAN single point with band energies (9 atoms, 275 k-points, bands at 132 k-points): 12 s on 16 vCPUs (AMD EPYC).", "Our DFT code, r²SCAN single point with density of states (9 atoms, 128 k-points, 1,024-point k-mesh for the density of states): 19 s on 4 vCPUs (AMD EPYC).", "Our DFT code, r²SCAN+SOC single point with density of states (9 atoms, 128 k-points, 1,024-point k-mesh for the density of states): 23 s on 16 vCPUs (AMD EPYC).", "Together these used 20 vCPU-minutes."]}}